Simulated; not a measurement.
{"series": "Crystals in R-3m with 6 B, 6+6 Ni and 1 X in the primitive cell: Hall coefficients", "what_changes": "the element X, and at times its site or the structure's type", "about": "These values are gathered from the members' own records, and the series may have further members that aren't given here. A pair of members is compared in the methods that have both. The methods disagree on it if two put it in opposite orders, each by more than any stated margin, and it's otherwise too close to tell if one is within that margin. Signs are counted likewise. A percentage is null where the mean size is within the margin. Agreement between methods doesn't show that they're right.", "quantities": [{"quantity": "the mean weak-field Hall coefficient at 295 K, for equal mean free paths, in 1e-10 m³/C", "methods_and_checks": ["Plane-wave PAW DFT, on perfect crystals at zero pressure, some of which may really be disordered, or stable only at another pressure or temperature. The main method is r²SCAN. Every method takes the main one's 0 K lattice. The transport is semiclassical, and the scattering isn't calculated: all states are assumed to have equal paths. The mean is a third of the Hall tensor's trace, and is negative for electrons. Our Hall coefficients missed their lab check, which was fixed beforehand for equal paths. In 15 nonmagnetic compounds at room temperature, two of them silicides and none an aluminide, the main method's differed from the measured ones by a median 59%, with one sign wrong, and 5 of 14 elements' signs were wrong too. For equal times the compounds' differed by 57%, with no sign wrong. With the phonons' own scattering they differed by 39%, with no sign wrong, in the 14 that gave a value. Most of the measurements are of films or were read off figures, and three doubtful ones were left out. Other studies of three of our worst misses, which we looked for only afterwards, differ from those used by up to tenfold and lie nearer to ours, so these figures may overstate our errors up to twofold."], "members": [{"member": "CaNi12B6 (R-3m)", "note": "In HSE06 the program warned of a possible lower state, with a gap or unpaired spins, though true metals can get that warning too. None was searched for. In r²SCAN its bands' parts of the mean Hall coefficient for equal paths nearly cancel, so unequal scattering could change even its sign.", "r²SCAN": -0.507, "PBEsol": -0.482, "LAK": -0.518, "HSE06": -0.713}, {"member": "SrNi12B6 (R-3m)", "note": "In HSE06 the program warned of a possible lower state, with a gap or unpaired spins, though true metals can get that warning too. None was searched for. In r²SCAN its bands' parts of the mean Hall coefficient for equal paths nearly cancel, so unequal scattering could change even its sign.", "r²SCAN": -1.01, "PBEsol": -0.966, "LAK": -1.04, "HSE06": -1.92, "r²SCAN with spin–orbit coupling": -0.936}, {"member": "YNi12B6 (R-3m)", "note": "In HSE06 the program warned of a possible lower state, with a gap or unpaired spins, though true metals can get that warning too. None was searched for. In r²SCAN its bands' parts of the mean Hall coefficient for equal paths nearly cancel, so unequal scattering could change even its sign.", "r²SCAN": -0.331, "PBEsol": -0.306, "LAK": -0.266, "HSE06": -0.596, "r²SCAN with spin–orbit coupling": -0.303}, {"member": "BaNi12B6 (R-3m)", "note": "In HSE06 the program warned of a possible lower state, with a gap or unpaired spins, though true metals can get that warning too. None was searched for. For a field along at least one axis, the Hall coefficient's sign depends on the scattering. In r²SCAN its bands' parts of the mean Hall coefficient for equal paths nearly cancel, so unequal scattering could change even its sign.", "r²SCAN": -0.911, "PBEsol": -0.941, "LAK": -0.856, "HSE06": -0.853, "r²SCAN with spin–orbit coupling": -0.833}], "agreement": {"margin": 0.05, "all methods": {"on_each_member's_sign": {"agree": 4, "disagree": 0}, "on_each_pair's_order": {"agree": 5, "disagree": 0, "too_close_to_tell": 1}}, "PBEsol against r²SCAN": {"on_each_member's_sign": {"agree": 4, "disagree": 0}, "on_each_pair's_order": {"agree": 5, "disagree": 0, "too_close_to_tell": 1}, "mean_difference": 0.016, "mean_absolute_difference_as_percent_of_the_mean_size": 4.5, "mean_absolute_difference_in_changes_between_members_as_percent_of_their_mean_size": 9.1}, "LAK against r²SCAN": {"on_each_member's_sign": {"agree": 4, "disagree": 0}, "on_each_pair's_order": {"agree": 6, "disagree": 0}, "mean_difference": 0.0198, "mean_absolute_difference_as_percent_of_the_mean_size": 5.8, "mean_absolute_difference_in_changes_between_members_as_percent_of_their_mean_size": 14.4}, "HSE06 against r²SCAN": {"on_each_member's_sign": {"agree": 4, "disagree": 0}, "on_each_pair's_order": {"agree": 6, "disagree": 0}, "mean_difference": -0.331, "mean_absolute_difference_as_percent_of_the_mean_size": 52.2, "mean_absolute_difference_in_changes_between_members_as_percent_of_their_mean_size": 121.4}, "r²SCAN with spin–orbit coupling against r²SCAN": {"on_each_member's_sign": {"agree": 3, "disagree": 0}, "on_each_pair's_order": {"agree": 3, "disagree": 0}, "mean_difference": 0.06, "mean_absolute_difference_as_percent_of_the_mean_size": 8.0, "mean_absolute_difference_in_changes_between_members_as_percent_of_their_mean_size": 7.4}}}, {"quantity": "the mean weak-field Hall coefficient at 295 K, for equal relaxation times, in 1e-10 m³/C", "methods_and_checks": ["Plane-wave PAW DFT, on perfect crystals at zero pressure, some of which may really be disordered, or stable only at another pressure or temperature. The main method is r²SCAN. Every method takes the main one's 0 K lattice. The transport is semiclassical, and the scattering isn't calculated: all states are assumed to have equal times. The mean is a third of the Hall tensor's trace, and is negative for electrons. Our Hall coefficients missed their lab check, which was fixed beforehand for equal paths. In 15 nonmagnetic compounds at room temperature, two of them silicides and none an aluminide, the main method's differed from the measured ones by a median 59%, with one sign wrong, and 5 of 14 elements' signs were wrong too. For equal times the compounds' differed by 57%, with no sign wrong. With the phonons' own scattering they differed by 39%, with no sign wrong, in the 14 that gave a value. Most of the measurements are of films or were read off figures, and three doubtful ones were left out. Other studies of three of our worst misses, which we looked for only afterwards, differ from those used by up to tenfold and lie nearer to ours, so these figures may overstate our errors up to twofold."], "members": [{"member": "CaNi12B6 (R-3m)", "note": "In HSE06 the program warned of a possible lower state, with a gap or unpaired spins, though true metals can get that warning too. None was searched for. In r²SCAN its bands' parts of the mean Hall coefficient for equal paths nearly cancel, so unequal scattering could change even its sign.", "r²SCAN": -0.308, "PBEsol": -0.275, "LAK": -0.406, "HSE06": 0.175}, {"member": "SrNi12B6 (R-3m)", "note": "In HSE06 the program warned of a possible lower state, with a gap or unpaired spins, though true metals can get that warning too. None was searched for. In r²SCAN its bands' parts of the mean Hall coefficient for equal paths nearly cancel, so unequal scattering could change even its sign.", "r²SCAN": -1.15, "PBEsol": -1.05, "LAK": -1.19, "HSE06": -1.57, "r²SCAN with spin–orbit coupling": -0.871}, {"member": "YNi12B6 (R-3m)", "note": "In HSE06 the program warned of a possible lower state, with a gap or unpaired spins, though true metals can get that warning too. None was searched for. In r²SCAN its bands' parts of the mean Hall coefficient for equal paths nearly cancel, so unequal scattering could change even its sign.", "r²SCAN": -0.073, "PBEsol": -0.063, "LAK": -0.088, "HSE06": 0.117, "r²SCAN with spin–orbit coupling": -0.064}, {"member": "BaNi12B6 (R-3m)", "note": "In HSE06 the program warned of a possible lower state, with a gap or unpaired spins, though true metals can get that warning too. None was searched for. For a field along at least one axis, the Hall coefficient's sign depends on the scattering. In r²SCAN its bands' parts of the mean Hall coefficient for equal paths nearly cancel, so unequal scattering could change even its sign.", "r²SCAN": -1.11, "PBEsol": -0.939, "LAK": -1.43, "HSE06": -1.33, "r²SCAN with spin–orbit coupling": -0.907}], "agreement": {"margin": 0.05, "all methods": {"on_each_member's_sign": {"agree": 2, "disagree": 2}, "on_each_pair's_order": {"agree": 4, "disagree": 2}}, "PBEsol against r²SCAN": {"on_each_member's_sign": {"agree": 4, "disagree": 0}, "on_each_pair's_order": {"agree": 5, "disagree": 0, "too_close_to_tell": 1}, "mean_difference": 0.0785, "mean_absolute_difference_as_percent_of_the_mean_size": 11.9, "mean_absolute_difference_in_changes_between_members_as_percent_of_their_mean_size": 13.6}, "LAK against r²SCAN": {"on_each_member's_sign": {"agree": 4, "disagree": 0}, "on_each_pair's_order": {"agree": 5, "disagree": 0, "too_close_to_tell": 1}, "mean_difference": -0.118, "mean_absolute_difference_as_percent_of_the_mean_size": 17.9, "mean_absolute_difference_in_changes_between_members_as_percent_of_their_mean_size": 24.1}, "HSE06 against r²SCAN": {"on_each_member's_sign": {"agree": 2, "disagree": 2}, "on_each_pair's_order": {"agree": 4, "disagree": 1, "too_close_to_tell": 1}, "mean_difference": 0.00825, "mean_absolute_difference_as_percent_of_the_mean_size": 49.7, "mean_absolute_difference_in_changes_between_members_as_percent_of_their_mean_size": 77.3}, "r²SCAN with spin–orbit coupling against r²SCAN": {"on_each_member's_sign": {"agree": 3, "disagree": 0}, "on_each_pair's_order": {"agree": 2, "disagree": 0, "too_close_to_tell": 1}, "mean_difference": 0.164, "mean_absolute_difference_as_percent_of_the_mean_size": 21.0, "mean_absolute_difference_in_changes_between_members_as_percent_of_their_mean_size": 25.1}}}, {"quantity": "the transverse magnetoresistance at 295 K, in 10 T and for a path of 10 nm, in %", "methods_and_checks": ["Plane-wave PAW DFT, on perfect crystals at zero pressure, some of which may really be disordered, or stable only at another pressure or temperature. The main method is r²SCAN. Every method takes the main one's 0 K lattice. The transport is semiclassical, and the scattering isn't calculated: all states are assumed to have equal paths. It's a mean over three axes at right angles, and has no lab check."], "members": [{"member": "CaNi12B6 (R-3m)", "note": "In HSE06 the program warned of a possible lower state, with a gap or unpaired spins, though true metals can get that warning too. None was searched for.", "r²SCAN": 2.4, "PBEsol": 2.3, "LAK": 2.4, "HSE06": 2.5}, {"member": "SrNi12B6 (R-3m)", "note": "In HSE06 the program warned of a possible lower state, with a gap or unpaired spins, though true metals can get that warning too. None was searched for.", "r²SCAN": 2.4, "PBEsol": 2.3, "LAK": 2.4, "HSE06": 2.4, "r²SCAN with spin–orbit coupling": 2.1}, {"member": "YNi12B6 (R-3m)", "note": "In HSE06 the program warned of a possible lower state, with a gap or unpaired spins, though true metals can get that warning too. None was searched for.", "r²SCAN": 2.4, "PBEsol": 2.3, "LAK": 2.4, "HSE06": 2.4, "r²SCAN with spin–orbit coupling": 2.1}, {"member": "BaNi12B6 (R-3m)", "note": "In HSE06 the program warned of a possible lower state, with a gap or unpaired spins, though true metals can get that warning too. None was searched for.", "r²SCAN": 2.5, "PBEsol": 2.4, "LAK": 2.5, "HSE06": 2.2, "r²SCAN with spin–orbit coupling": 2.1}], "agreement": {"margin": 0.01, "all methods": {"on_each_member's_sign": {"agree": 4, "disagree": 0}, "on_each_pair's_order": {"agree": 0, "disagree": 3, "too_close_to_tell": 3}}, "PBEsol against r²SCAN": {"on_each_member's_sign": {"agree": 4, "disagree": 0}, "on_each_pair's_order": {"agree": 3, "disagree": 0, "too_close_to_tell": 3}, "mean_difference": -0.1, "mean_absolute_difference_as_percent_of_the_mean_size": 4.1, "mean_absolute_difference_in_changes_between_members_as_percent_of_their_mean_size": 0.0}, "LAK against r²SCAN": {"on_each_member's_sign": {"agree": 4, "disagree": 0}, "on_each_pair's_order": {"agree": 3, "disagree": 0, "too_close_to_tell": 3}, "mean_difference": 0.0, "mean_absolute_difference_as_percent_of_the_mean_size": 0.0, "mean_absolute_difference_in_changes_between_members_as_percent_of_their_mean_size": 0.0}, "HSE06 against r²SCAN": {"on_each_member's_sign": {"agree": 4, "disagree": 0}, "on_each_pair's_order": {"agree": 0, "disagree": 3, "too_close_to_tell": 3}, "mean_difference": -0.05, "mean_absolute_difference_as_percent_of_the_mean_size": 4.1, "mean_absolute_difference_in_changes_between_members_as_percent_of_their_mean_size": 400.0}, "r²SCAN with spin–orbit coupling against r²SCAN": {"on_each_member's_sign": {"agree": 3, "disagree": 0}, "on_each_pair's_order": {"agree": 0, "disagree": 0, "too_close_to_tell": 3}, "mean_difference": -0.333, "mean_absolute_difference_as_percent_of_the_mean_size": 13.7, "mean_absolute_difference_in_changes_between_members_as_percent_of_their_mean_size": 100.0}}}]}